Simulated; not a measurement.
{"step": "Si–H → H in one of that atom's back bonds, in a cell of charge −1", "site": "a dangling bond on Si, backed by three Si", "place": "0.7 Å into the Si from interface 2, the lower (001) face of Si under HfO₂", "stack": "HfO₂ on Si(001)", "series": ["H that leaves one passivated site, to end in a back bond (at H124, a dangling bond on Si, backed by three Si) in a stack of HfO₂ on Si(001), by the charge", "the step X–H → H in one of that atom's back bonds, in a cell of charge −1 (X is the site's own atom), at the dangling bonds in a stack of HfO₂ on Si(001)"], "model": "The clean cell has 237 atoms and is 10.9 × 10.9 Å in the plane. It repeats 17 Å of Si and 14 Å of amorphous HfO₂, with no vacuum. The cell is a periodic stack of 17 Å of Si(001), at its own r²SCAN lattice in the plane, and 14 Å of amorphous HfO₂, of about 10.0 g/cm³. The channel's two faces have 24 Si–O and 4 Si–H bonds, and 2 Si–Si between their own atoms. The film has just enough oxygen to close every shell. The learned potentials NEP89 and PET-MAD melted the film and cooled it over about 160 ps, with restraints that kept the faces' chosen bonds, the layers and a small dipole, and kept it from crystallising. It was chosen from several such quenches for a clean gap and a weak field in the channel, in r²SCAN. r²SCAN made and undid 24 defects in it, to let it settle, and relaxed its atoms and its period. A real interface has many local structures, and this is only one model.", "method": "Plane-wave PAW DFT in our DFT code, with waves that fade out about a cutoff of 510 eV and end at 561, the one k-point (¼, ¼, ¼) and 0.01 eV of Gaussian smearing. A model of springs sketched routes for this step, with its possible partners and the sides from which they meet. A learned potential followed those, and proposed 2 routes. The meta-GGA r²SCAN took a single point at each one's top, and relaxed the ends of each, with all atoms free in a fixed lattice. It ran a climbing-image nudged elastic band of five inner images on 2 of them, and the one with about the lowest top is given, with a preference for the named bonds and for low ends. The values in the screened hybrid HSE06 and the double range-separated hybrid HISS are single points on r²SCAN's structures. A charge's periodic images are removed by this study's own solution of Komsa and Pasquarello's model for layered dielectrics. A band edge is the bulk's in the same functional, lined up by the potential in its layer. Every functional's start, top and end were solved with a search for lower electronic states. This is one step at one site of one model, and another mechanism can be lower. The energies have no vibrations, tunnelling or temperature.", "known_errors": "Against 10 measured activation energies of H₂'s reaction with dangling bonds and of the H's loss, with zero-point terms, HSE06 was 0.35 eV off on average (16% of their size). That missed our marks, but beat predicting no change between like cases. The others' mean misses were: HISS 0.36 eV (17%), r²SCAN 0.39 eV (18%). At the Si and Ge of a channel, its barriers counted from H₂ in the gas were on average 0.33 eV too low (21%), and its energies to free an H atom 0.48 eV too high (18%). Some of the measured barriers count from H₂ dissolved in the oxide, which could move that first error by 0.1 eV (6%) either way. Those are all in Si, SiGe, SiC or SiO₂, and no other material's, passivant's or step's energy was checked. This stack's HSE06 barrier for holes from Si into amorphous HfO₂, as a mean over its interfaces, is 0.20 eV (8%) under the median of 6 laboratories' measurements, which span 0.6 eV. This stack's HSE06 barrier for electrons from the valence edge of Si into amorphous HfO₂, as a mean over its interfaces, is 0.07 eV (2%) under one laboratory's measurement. In 162 cases drawn at random, a wider search from another seed found a top over 0.1 eV lower in r²SCAN for 11, by up to 1.05 eV (65% of its barrier). In 124 cases, VASP's r²SCAN barrier on the same structures differed by 0.01 eV on average (0.9%).", "notes": ["The hybrids' values are single points on r²SCAN's path.", "In HSE06, HISS and r²SCAN throughout the step a carrier stays in the stack's own bands, or on atoms further from the site, so the reacting atoms have another charge than the cell's, and the energies have no correction."], "conventions": "The reaction energy is the end's less the start's. Each is this route's own local minimum, with the reactants or the products side by side, and their lowest form can lie well under it. Atoms keep their numbers in the clean stack, but for added ones and the site's own H, which follow those, and z runs across the layers. Each near atom is given in one periodic image, so a bond may cross the cell's edge. An IAO charge is an atom's charge in our DFT code's intrinsic atomic orbitals. This thin cell's gap is wider than the bulk's, so it can hold a carrier on atoms that it would leave in a thick layer.", "bonds_in_r²SCAN": {"broken": ["Si6–Si7"], "formed": ["Si7–H238"]}, "barrier_eV": {"HSE06": 1.5, "HISS": 1.64, "r²SCAN": 1.42}, "reverse_barrier_eV": {"HSE06": 0.58, "HISS": 0.67, "r²SCAN": 0.55}, "reaction_energy_eV": {"HSE06": 0.92, "HISS": 0.98, "r²SCAN": 0.87}, "agreement_of_the_functionals": {"spread_of_the_barrier": "0.22 eV, or 15% of HSE06's barrier", "all_give_the_reaction_energy_one_sign": true}, "paths": {"r²SCAN": {"distance_along_it_angstrom": [0.0, 0.55, 1.07, 1.71, 2.23, 2.69, 3.16], "uncorrected_energy_eV": [0.0, 0.11, 0.66, 1.42, 1.17, 0.95, 0.87], "lengths_angstrom": {"Si6–Si7": [2.42, 2.39, 2.5, 2.95, 3.19, 3.26, 3.18], "Si7–H238": [3.16, 2.88, 2.39, 1.99, 1.73, 1.65, 1.64]}}}, "hydrogen's_vibrations_in_r²SCAN": {"moving_atoms_with_all_others_held": ["H238"], "harmonic_modes_per_cm": {"start": [595, 637, 1887], "top": ["567i", 554, 2022], "end": [528, 786, 1823]}, "zero_point_energy_to_add_eV": {"barrier": {"H": -0.034, "D": -0.024}, "reverse_barrier": {"H": -0.035, "D": -0.025}, "reaction_energy": {"H": 0.001, "D": 0.001}}}, "rates": {"about": "Estimates as (kT/h) exp(−barrier/kT), with any zero-point term above, and with no entropy or tunnelling. They are for atoms that already lie as at that end, so the supply of a reactant isn't in them. A barrier under 0.15 eV has none, nor has a path with no top between its ends, or an end that is held or that lies over a dip. The isotope ratio is from the harmonic partition functions of the modes above. An error of 0.1 eV is a factor of 18 at 125 °C, and of 6 at 400 °C.", "forward at 125 °C": {"log10_per_second": {"HSE06": -5.6, "HISS": -7.4, "r²SCAN": -4.6}, "spread_in_decades": 2.8, "rate_over_that_with_D_for_every_moving_H": 1.5}, "forward at 400 °C": {"log10_per_second": {"HSE06": 2.2, "HISS": 1.1, "r²SCAN": 2.8}, "spread_in_decades": 1.7, "rate_over_that_with_D_for_every_moving_H": 1.4}, "reverse at 125 °C": {"log10_per_second": {"HSE06": 6.0, "HISS": 4.9, "r²SCAN": 6.4}, "spread_in_decades": 1.5, "rate_over_that_with_D_for_every_moving_H": 1.5}, "reverse at 400 °C": {"log10_per_second": {"HSE06": 9.1, "HISS": 8.4, "r²SCAN": 9.3}, "spread_in_decades": 0.9, "rate_over_that_with_D_for_every_moving_H": 1.4}}, "electrons_in_HSE06": {"gap of Si, eV": 1.13, "start": {"iao_charges": {"H238": -0.14, "Si6": 0.04, "Si7": 0.6}, "hirshfeld_spins": {"Si83": 0.03, "Si75": 0.03, "Si80": 0.03, "Si86": 0.03}}, "top": {"iao_charges": {"H238": -0.06, "Si6": -0.18, "Si7": 0.7}, "hirshfeld_spins": {"Si83": 0.03, "Si75": 0.03, "Si80": 0.03, "Si86": 0.03}}, "end": {"iao_charges": {"H238": -0.15, "Si6": -0.13, "Si7": 0.81}, "hirshfeld_spins": {"Si83": 0.02, "Si75": 0.02, "Si80": 0.02, "Si86": 0.02}}}, "ends_in_r²SCAN": {"start": [{"atom": "H238", "bonds_angstrom": {"Si6": 1.536}}, {"atom": "Si6", "bonds_angstrom": {"H238": 1.536, "Si13": 2.334, "Si14": 2.366, "Si7": 2.416}, "bond_angles_degrees": [104.2, 105.2, 109.2, 109.5, 110.5, 117.6]}, {"atom": "Si7", "bonds_angstrom": {"O125": 1.621, "Si15": 2.333, "Si10": 2.376, "Si6": 2.416}, "bond_angles_degrees": [103.6, 104.3, 107.0, 108.6, 109.2, 123.5]}], "end": [{"atom": "H238", "bonds_angstrom": {"Si6": 1.627, "Si7": 1.639}, "bond_angles_degrees": [154.4]}, {"atom": "Si6", "bonds_angstrom": {"H238": 1.627, "Si13": 2.363, "Si14": 2.437, "Hf169": 3.211}, "bond_angles_degrees": [84.6, 86.6, 95.2, 101.8, 102.5, 161.9]}, {"atom": "Si7", "bonds_angstrom": {"O125": 1.595, "H238": 1.639, "Si15": 2.301, "Si10": 2.354}, "bond_angles_degrees": [91.0, 100.8, 101.1, 110.9, 115.6, 128.6]}]}, "near_atoms_in_r²SCAN_angstrom": {"start": {"H238": [0.95, -0.76, -0.45], "Si6": [0.75, -0.42, 1.03], "Si7": [-0.86, 1.38, 1.02], "O125": [-0.94, 1.82, -0.54], "Hf169": [-0.66, -1.88, -2.06], "O158": [-1.57, -0.09, -2.57], "Hf147": [-0.44, 1.84, -2.46], "Si13": [-0.16, -2.26, 2.14], "O137": [1.53, 1.28, -2.6], "Si14": [2.61, 0.43, 2.22], "Si10": [-2.72, 0.51, 2.22], "O120": [-3.52, -0.62, -0.6], "O225": [0.8, -1.34, -3.32], "O123": [-1.87, -3.08, -0.7], "Si15": [0.0, 3.2, 2.19], "Si21": [-1.47, -0.94, 3.58], "Si5": [-1.33, -3.77, 0.72], "O121": [3.48, 2.07, -0.43], "O152": [0.64, -3.49, -2.15], "Si24": [1.36, 1.88, 3.59], "Si2": [-4.28, -0.52, 0.84], "Si29": [-0.06, 0.47, 4.88], "Si8": [0.94, 4.79, 0.68], "H122": [-3.65, 3.95, -0.17], "Si23": [-1.41, 4.53, 3.53]}, "top, those over 0.1 Å from the start": {"H238": [0.0, 0.0, 0.0], "Si6": [1.01, -0.78, 0.83], "O125": [-1.0, 1.92, -0.52]}, "end, those over 0.1 Å from the start": {"H238": [-0.12, 0.36, 1.19], "Si6": [0.92, -0.76, 0.64], "Si7": [-1.14, 1.63, 1.04], "O125": [-1.05, 1.9, -0.53], "Hf169": [-0.57, -1.84, -2.0], "Si14": [2.53, 0.32, 2.11], "Si24": [1.33, 1.8, 3.52]}}, "other_routes_in_r²SCAN": ["Its top lies 0.15 eV over the given one's."], "run_times": ["r²SCAN relaxation in our DFT code (237 atoms): 120 s on 16 vCPUs (AMD EPYC).", "r²SCAN single point with a search for lower states in our DFT code, 4 runs (237 atoms): 243 to 1,883 s each on 16 vCPUs (AMD EPYC, Intel Xeon, Intel Xeon Platinum 8488C).", "sketches of the reaction's routes from a model of springs: 4 s on 2 vCPUs (AMD EPYC).", "searches for saddles and their ends with a learned potential, and not DFT (237 atoms): 11 s on one shared H100.", "r²SCAN single point in our DFT code, 2 runs (237 atoms): 201 to 220 s each on 16 vCPUs (Intel Xeon 6975P-C).", "r²SCAN relaxation of a reaction's end in our DFT code, 4 runs (237 atoms): 187 to 386 s each on 16 vCPUs (AMD EPYC, Intel Xeon).", "r²SCAN elastic band in our DFT code, 2 runs (237 atoms): 1,124 to 1,460 s each on 32 vCPUs (AMD EPYC, Intel Xeon).", "HSE06 single point with a search for lower states in our DFT code, 3 runs (237 atoms): 74 to 77 s each on one H100.", "HSE06 single point with a search for lower states in our DFT code (237 atoms): 2,864 s on 32 vCPUs (AMD EPYC 9755).", "HISS single point with a search for lower states in our DFT code, 4 runs (237 atoms): 79 to 91 s each on one H100.", "r²SCAN displacements of hydrogen in our DFT code, 3 runs (237 atoms): 570 to 888 s each on 16 vCPUs (Intel Xeon)."]}